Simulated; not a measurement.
{"material": "amorphous LaSmO₃ on GaN", "family": "amorphous insulators on GaN and silicon carbide", "design": {"channel": "GaN", "host": "Sm", "guest": "La", "share": 0.5, "nitrogen": 0}, "what": "one cell of amorphous LaSmO₃", "formula": "La19Sm19O57", "method": "Quenched from the melt with the learned potential PET-MAD, which also gave the vibrations, and relaxed with its cell in r²SCAN (our DFT code). The gap with vibrations is from one snapshot, so its difference from the gap at rest is noisy. A gap is at Γ. It passes over one filled level for every 20 anions, and up to as many empty ones that are spread over fewer than ten atoms. The optical permittivity is from r²SCAN in VASP.", "check_against_measurements": {"summary": "Barriers for holes were compared with 18 photoemission values from three groups, mostly of simple oxides on GaN. A change of insulator within one group's values was 0.63 eV off, against 1.03 eV for predicting no change, but among the metal oxides alone it was hardly better than predicting no change. Barriers for electrons failed the same check (1.6 eV off, no better than no change), and oxynitrides, the interface's own dipole and the other properties are unchecked.", "properties": {"barrier for holes": {"bar": "missed, with an error in a change of 0.63 eV, where 0.5 was allowed and predicting no change gives 1.03", "least_change_taken_as_resolved": "0.65 eV"}}, "failed": {"barrier for electrons": "an error in a change of 1.63 eV, against a bar of 0.50 and 1.60 for predicting no change"}}, "known_limit": "Against 12 measured cases on GaN and SiC, ten of this method's conduction edges were within about 0.8 eV, as often high as low. MgO's was about 3 eV too low, and that of an oxide of Al and Ti 1.5 eV too high. So a change in the barrier for electrons between insulators was no better than predicting none. Where our DFT code holds a lanthanide's 4f shell in the core, it uses pslibrary's PAW files with an added f projector. That projector was set by agreement with VASP, so a repeat in VASP isn't wholly independent.", "caveats": ["The learned potential treated Sm as Y. DFT has Sm with its 4f shell in the core, so the edges leave out any 4f levels.", "By our own rule, a cell is partly crystallised if its cations' strongest Bragg peak is over half a perfect crystal's. Glassy ones have 0.15 to 0.4 of it, and some lie between.", "The hybrid's gaps of these glasses can miss those of real films by about 2 eV either way. Silica's is 9.9 eV against a measured 8.9 (Afanas'ev and Stesmans, 2000), and MgO's barriers on GaN are 2.3 eV for holes and 0.1 for electrons, against a measured 1.2 and 2.8 (Supardan and colleagues, 2019)."], "quench_ps": 14.1, "partly_crystallised": false, "density_g_cm3": 6.393, "optical_permittivity_zz": 4.081, "gap_ev": {"r2scan": 3.693, "hse06": 4.689, "dielectric_dependent_pbe0": 5.377, "dielectric_dependent_pbe0_with_vibrations": 4.832}, "cations": {"La": {"anions_around": 5.895, "median_bond_angstrom": 2.448}, "Sm": {"anions_around": 6.0, "median_bond_angstrom": 2.343}}, "largest_force_left_ev_angstrom": 0.017, "structure_from_learned_potential": {"lattice_angstrom": [[11.676, 0.0, 0.0], [0.0, 11.676, 0.0], [0.0, 0.0, 11.676]], "sites_fractional": [["Sm", 0.1687, 0.6327, 0.7174], ["La", 0.1193, 0.8753, 0.9113], ["O", 0.5604, 0.7884, 0.6984], ["La", 0.9799, 0.4079, 0.2172], ["O", 0.0111, 0.5452, 0.7739], ["O", 0.3625, 0.3705, 0.3168], ["O", 0.8909, 0.2761, 0.3675], ["La", 0.1746, 0.3989, 0.9669], ["O", 0.3879, 0.295, 0.5515], ["Sm", 0.1171, 0.9027, 0.6199], ["O", 0.1209, 0.4178, 0.3495], ["O", 0.5098, 0.6172, 0.8672], ["La", 0.2086, 0.9528, 0.3373], ["O", 0.3011, 0.9097, 0.5338], ["O", 0.7596, 0.6474, 0.7623], ["O", 0.8434, 0.3116, 0.6098], ["O", 0.5736, 0.125, 0.3398], ["O", 0.5294, 0.0619, 0.6582], ["O", 0.8269, 0.8189, 0.5545], ["Sm", 0.9075, 0.6846, 0.6523], ["La", 0.922, 0.1248, 0.5065], ["O", 0.1392, 0.2741, 0.1295], ["Sm", 0.6753, 0.9157, 0.6156], ["O", 0.2289, 0.0476, 0.1568], ["Sm", 0.8118, 0.4184, 0.4548], ["O", 0.9948, 0.7524, 0.0208], ["Sm", 0.483, 0.4334, 0.4464], ["O", 0.7498, 0.9411, 0.877], ["O", 0.765, 0.4539, 0.2685], ["Sm", 0.002, 0.3911, 0.6667], ["La", 0.6542, 0.2428, 0.6641], ["Sm", 0.5813, 0.5896, 0.7058], ["Sm", 0.1102, 0.5839, 0.4315], ["Sm", 0.3496, 0.4063, 0.7033], ["O", 0.0944, 0.7243, 0.5545], ["O", 0.8158, 0.0162, 0.3361], ["O", 0.7733, 0.0767, 0.6339], ["La", 0.3963, 0.9172, 0.736], ["O", 0.6417, 0.3557, 0.487], ["O", 0.2564, 0.2899, 0.8129], ["O", 0.2698, 0.1423, 0.3708], ["La", 0.0379, 0.1045, 0.1369], ["La", 0.9116, 0.8286, 0.373], ["Sm", 0.3509, 0.528, 0.2084], ["O", 0.7355, 0.2025, 0.8467], ["O", 0.6547, 0.9727, 0.1125], ["O", 0.0954, 0.2417, 0.5838], ["La", 0.6021, 0.0954, 0.9674], ["O", 0.9364, 0.5326, 0.537], ["O", 0.253, 0.8054, 0.0492], ["O", 0.4382, 0.13, 0.0711], ["O", 0.6555, 0.2687, 0.0636], ["O", 0.9868, 0.2572, 0.8308], ["Sm", 0.3209, 0.2288, 0.18], ["Sm", 0.1353, 0.1648, 0.7522], ["Sm", 0.1177, 0.7141, 0.1625], ["O", 0.2739, 0.7642, 0.8038], ["O", 0.4139, 0.8984, 0.2978], ["O", 0.3611, 0.383, 0.0713], ["O", 0.2171, 0.9974, 0.7706], ["O", 0.0388, 0.8922, 0.2191], ["La", 0.7199, 0.2348, 0.2491], ["Sm", 0.3421, 0.6597, 0.9519], ["La", 0.6664, 0.6142, 0.1979], ["La", 0.393, 0.9422, 0.1028], ["Sm", 0.221, 0.3053, 0.455], ["O", 0.7325, 0.476, 0.9712], ["O", 0.2741, 0.5273, 0.8363], ["O", 0.2515, 0.6728, 0.3217], ["O", 0.8857, 0.2348, 0.1278], ["O", 0.4434, 0.5607, 0.5802], ["O", 0.0038, 0.0392, 0.6854], ["O", 0.975, 0.0163, 0.9705], ["O", 0.5679, 0.8976, 0.4685], ["La", 0.8423, 0.8834, 0.0827], ["La", 0.4421, 0.0846, 0.4746], ["La", 0.6287, 0.7827, 0.8979], ["Sm", 0.6419, 0.9492, 0.3018], ["O", 0.9741, 0.4459, 0.0209], ["O", 0.1881, 0.4762, 0.5943], ["O", 0.2143, 0.5725, 0.0792], ["O", 0.5042, 0.5897, 0.3341], ["O", 0.0334, 0.7845, 0.7604], ["O", 0.7522, 0.7177, 0.0384], ["La", 0.8877, 0.603, 0.9318], ["La", 0.5397, 0.4267, 0.9697], ["O", 0.4794, 0.9143, 0.9195], ["La", 0.4229, 0.7487, 0.4369], ["O", 0.7427, 0.7855, 0.2687], ["Sm", 0.8689, 0.0717, 0.808], ["Sm", 0.8309, 0.3164, 0.9684], ["O", 0.997, 0.6346, 0.2872], ["O", 0.4829, 0.5989, 0.0917], ["O", 0.5382, 0.3994, 0.7598], ["O", 0.0496, 0.9675, 0.4568]]}, "structure_after_r2scan": {"lattice_angstrom": [[11.737, -0.097, 0.301], [-0.097, 11.651, 0.151], [0.301, 0.151, 12.182]], "sites_fractional": [["Sm", 0.1767, 0.6292, 0.7108], ["La", 0.1229, 0.8685, 0.8961], ["O", 0.5745, 0.7979, 0.7035], ["La", 0.0075, 0.3932, 0.2139], ["O", 0.0116, 0.5398, 0.7731], ["O", 0.3889, 0.3605, 0.3115], ["O", 0.8876, 0.2885, 0.3545], ["La", 0.185, 0.3963, 0.9684], ["O", 0.3996, 0.2977, 0.5442], ["Sm", 0.1221, 0.9062, 0.6106], ["O", 0.1649, 0.4343, 0.3268], ["O", 0.5192, 0.6115, 0.8618], ["La", 0.1964, 0.9485, 0.3347], ["O", 0.2935, 0.9186, 0.507], ["O", 0.7658, 0.647, 0.777], ["O", 0.8417, 0.3026, 0.5924], ["O", 0.5766, 0.1362, 0.3557], ["O", 0.5244, 0.071, 0.6519], ["O", 0.8052, 0.7798, 0.5453], ["Sm", 0.9113, 0.6793, 0.6549], ["La", 0.9186, 0.1267, 0.5132], ["O", 0.1465, 0.2671, 0.1301], ["Sm", 0.6787, 0.9223, 0.5843], ["O", 0.2268, 0.0386, 0.1605], ["Sm", 0.8095, 0.4321, 0.4546], ["O", 0.9902, 0.7558, 0.0154], ["Sm", 0.509, 0.4442, 0.4343], ["O", 0.7603, 0.9465, 0.9194], ["O", 0.6784, 0.4416, 0.3116], ["Sm", 0.0016, 0.3844, 0.663], ["La", 0.6505, 0.2485, 0.6751], ["Sm", 0.5888, 0.5848, 0.6879], ["Sm", 0.1053, 0.5873, 0.4259], ["Sm", 0.3535, 0.4008, 0.6995], ["O", 0.1042, 0.7213, 0.5554], ["O", 0.7818, 0.9881, 0.4156], ["O", 0.7695, 0.078, 0.6477], ["La", 0.4147, 0.9182, 0.7467], ["O", 0.6497, 0.4407, 0.561], ["O", 0.2476, 0.2875, 0.815], ["O", 0.27, 0.14, 0.3694], ["La", 0.0449, 0.0951, 0.1124], ["La", 0.8928, 0.8329, 0.3776], ["Sm", 0.345, 0.5154, 0.2075], ["O", 0.7203, 0.2069, 0.8492], ["O", 0.7073, 0.031, 0.1471], ["O", 0.0994, 0.2346, 0.5845], ["La", 0.6168, 0.0922, 0.9908], ["O", 0.9435, 0.5308, 0.5377], ["O", 0.2412, 0.8028, 0.036], ["O", 0.4474, 0.109, 0.086], ["O", 0.6585, 0.2721, 0.0678], ["O", 0.9654, 0.2588, 0.8188], ["Sm", 0.3296, 0.2185, 0.1861], ["Sm", 0.128, 0.1542, 0.7628], ["Sm", 0.1041, 0.7102, 0.1578], ["O", 0.2829, 0.7634, 0.799], ["O", 0.4356, 0.8844, 0.2757], ["O", 0.3657, 0.3792, 0.0668], ["O", 0.2272, 0.9923, 0.7504], ["O", 0.0103, 0.898, 0.2118], ["La", 0.718, 0.2345, 0.2423], ["Sm", 0.3479, 0.6571, 0.9456], ["La", 0.6479, 0.6158, 0.1971], ["La", 0.3806, 0.9235, 0.1], ["Sm", 0.2324, 0.3108, 0.4534], ["O", 0.7407, 0.4776, 0.9787], ["O", 0.2769, 0.524, 0.8357], ["O", 0.2181, 0.7226, 0.3154], ["O", 0.8967, 0.2294, 0.1262], ["O", 0.4387, 0.5735, 0.5746], ["O", 0.9961, 0.0346, 0.6766], ["O", 0.0296, 0.0472, 0.9303], ["O", 0.5367, 0.8969, 0.4732], ["La", 0.8358, 0.8749, 0.0896], ["La", 0.4312, 0.0894, 0.4832], ["La", 0.6433, 0.7722, 0.8857], ["Sm", 0.6213, 0.951, 0.3046], ["O", 0.9834, 0.4458, 0.0251], ["O", 0.1882, 0.4703, 0.587], ["O", 0.2117, 0.5667, 0.0805], ["O", 0.4796, 0.6039, 0.3257], ["O", 0.0381, 0.7803, 0.7567], ["O", 0.7438, 0.7145, 0.0405], ["La", 0.8943, 0.6019, 0.9335], ["La", 0.5486, 0.4283, 0.9652], ["O", 0.4865, 0.9016, 0.9263], ["La", 0.4032, 0.7543, 0.4338], ["O", 0.736, 0.7937, 0.2589], ["Sm", 0.8626, 0.075, 0.807], ["Sm", 0.8389, 0.3152, 0.9707], ["O", 0.9834, 0.5999, 0.2839], ["O", 0.4885, 0.5951, 0.0889], ["O", 0.5309, 0.3933, 0.7695], ["O", 0.0366, 0.9636, 0.4509]]}, "run_times": ["r²SCAN and HSE06 on the channel's crystal in our DFT code (4 atoms): 11 s on 16 vCPUs (Intel Xeon).", "melt, quench and vibrations of the glass with PET-MAD, 6 runs (95 atoms): 1,414 to 2,015 s each on 4 vCPUs (AMD EPYC).", "r²SCAN relaxation of the glass in our DFT code, 6 runs (95 atoms): 332 to 1,106 s each on 16 vCPUs (Intel Xeon).", "levels of the glass in our DFT code, once with HSE06 and twice with dielectric-dependent PBE0, 6 runs (95 atoms): 405 to 576 s each on 16 vCPUs (Intel Xeon).", "melt and quench of the insulator on the channel with PET-MAD, 10 runs (272 atoms): 841 to 1,545 s each on 16 vCPUs (AMD EPYC, Intel Xeon).", "r²SCAN relaxation of the stack in our DFT code, 10 runs (362 atoms): 567 to 1,617 s each on 16 vCPUs (Intel Xeon)."]}